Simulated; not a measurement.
{"formula": "CuPtCl4", "space_group": "C2/c", "property": "effective masses", "method": {"name": "r²SCAN+rVV10 without spin–orbit coupling or phonons, as the bare bands' conductivity masses, averaged over each edge's carriers at 300 K", "program": "The DFT code and BoltzTraP2 26.3.1"}, "notes": ["A carrier's mass is the harmonic mean over directions.", "The distance to the next band is the least at one k-point, among the states within 0.1 eV of the edge.", "Spin–orbit coupling on its heavy atoms can change the masses markedly.", "The moments are held in their order, which a real crystal may have lost at 300 K. Another order, even of nearly the same energy, can halve or double a heavy mass.", "The remaining notes are on the crystal's structure and ground state.", "r²SCAN binds monovalent Cu in halides too weakly against divalent Cu and the metal, by 0.3 to 0.5 eV for each Cu atom in our tests against measurement. So it makes the real CuCl, CuBr and CuI unstable, and halides with less Cu too stable.", "The ground state's two gaps alone don't show whether spin–orbit coupling has inverted the bands.", "Without a U, the gap in r²SCAN+rVV10 of a compound with moments on an open d shell can be several times too narrow.", "r²SCAN+rVV10 can choose the wrong magnetic order, or give one to a crystal that really has none."], "caution": "Some of these results are doubtful; see the notes after them.", "values": {"electron_mass_mₑ": 8.2, "electron_masses_by_direction_mₑ": {"at 2° from c": 3.9, "along b": 16, "at 2° from the normal to the bc plane": 22}, "electron_density_of_states_mass_mₑ": 7.0, "effective_density_of_conduction_states_at_300_K_per_cm3": 4.7e+20, "distance_to_the_next_conduction_band_of_its_spin_eV": 0.0, "hole_mass_mₑ": 1.9, "hole_masses_by_direction_mₑ": {"at 20° from [10−1]": 1.1, "at 8° from [101]": 2.5, "along b": 3.6}, "hole_density_of_states_mass_mₑ": 1.8, "effective_density_of_valence_states_at_300_K_per_cm3": 6.2e+19, "distance_to_the_next_valence_band_of_its_spin_eV": 0.06}, "structure": {"cell": {"a": 9.137, "b": 8.261, "c": 7.42, "beta": 97.52}, "sites": [["Cu", "4e", 0, -0.0063, 0.25], ["Pt", "4c", 0.25, 0.25, 0], ["Cl", "8f", 0.0027, 0.2114, 0.0106], ["Cl", "8f", 0.2475, 0.0257, 0.8152]], "relaxed_in": "r²SCAN+rVV10", "starting_structure": "a calculated one from the Alexandria database"}, "ground_state": {"method": "r²SCAN+rVV10", "program": "dft", "energy_above_hull_meV_per_atom": 60, "magnetic_order": "antiferromagnetic"}, "notes_on_the_results": {"notes": ["The gap of these bands, 0.13 eV, is well under HSE06's, 1.62, but HSE06 can overstate the gaps of such compounds, so either may be the nearer.", "The magnetic cell is twice as large as the crystal's primitive cell. That folds the bands, so the next band can be the same one, brought from another wavevector.", "The remaining notes are on the crystal's structure and ground state.", "The crystal's relaxation moved far from the starting structure."], "on_the_method": {"known_error": "We have no test on magnets or on bands as narrow as its electrons', whose masses depend strongly on the functional, and whose real carriers often hop as small polarons."}}, "run_times": {"this_property": ["r²SCAN+rVV10 single point with band energies, 7 runs (24 atoms, 160 k-points, spin-polarised): from 83 s (bands at 38 k-points) to 5.3 min (bands at 160 k-points) on 16 vCPUs (Intel Xeon), summing to 20 min.", "BoltzTraP2, band interpolation and Boltzmann transport (24 atoms, 20 bands, 288 irreducible k-points): 6 s on 4 vCPUs (AMD EPYC).", "Together these used 5.4 vCPU-hours."]}}